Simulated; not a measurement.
{"formula": "LiZnAsO4", "space_group": "R3", "property": "elastic stiffness", "method": {"name": "r²SCAN, from the stresses under strains of about 1% with the atoms relaxed, at 0 K", "program": "dft", "known_error": "In our tests of r²SCAN on semiconductors and insulators without moments, the bulk modulus was typically 6% from the measured one (167 crystals), and the shear modulus 4%, mostly too high (57)."}, "notes": ["The constants are the independent ones, in Voigt's notation, with x along a and y in the plane of a and b.", "The first three moduli are a polycrystal's, as Hill's means of Reuss's and Voigt's bounds, and they give the sound speeds and the Debye temperature. The hydrostatic bulk modulus is a single crystal's, in the limit of zero pressure. The minimum conductivity is Cahill's estimate of what vibrations alone would carry in the same solid fully disordered, at high temperature, and isn't the crystal's.", "An elastically stable crystal can still have unstable vibrations.", "The remaining notes are on the crystal's structure and ground state.", "The gap in r²SCAN is typically 20 to 30% too narrow, by our tests."], "values": {"bulk_modulus_GPa": 78.6, "shear_modulus_GPa": 27.2, "young_modulus_GPa": 73.2, "poisson_ratio": 0.34, "elastically_stable": true, "elastic_constants_GPa": {"C11": 114, "C12": 68.2, "C13": 47.7, "C33": 154, "C44": 23.6, "C14": 1.0, "C15": -0.6}, "density_g_per_cm3": 3.94, "hydrostatic_bulk_modulus_GPa": 78.4, "bulk_modulus_bounds_GPa": [78.4, 78.7], "shear_modulus_bounds_GPa": [25.9, 28.5], "universal_anisotropy_index": 0.51, "bulk_over_shear_modulus": 2.89, "young_moduli_along_x_y_z_GPa": [69.8, 69.8, 129], "linear_compressibilities_along_x_y_z_per_TPa": [4.54, 4.54, 3.68], "longitudinal_sound_speed_km_per_s": 5.4, "transverse_sound_speed_km_per_s": 2.63, "mean_sound_speed_km_per_s": 2.95, "debye_temperature_K": 377, "minimum_lattice_thermal_conductivity_W_per_m_K": 1.1}, "structure": {"cell": {"a": 14.057, "c": 9.365}, "sites": [["Li", "9b", 0.0174, 0.2081, 0], ["Li", "9b", 0.1422, 0.6886, 0.1654], ["Zn", "9b", 0.0211, 0.2138, 0.331], ["Zn", "9b", 0.1416, 0.686, 0.4968], ["As", "9b", 0.0166, 0.2137, 0.6663], ["As", "9b", 0.1369, 0.6832, 0.8326], ["O", "9b", 0.0054, 0.3277, 0.6658], ["O", "9b", 0.01, 0.6677, 0.8353], ["O", "9b", 0.0801, 0.2072, 0.8155], ["O", "9b", 0.0837, 0.2102, 0.5178], ["O", "9b", 0.1016, 0.2125, 0.1642], ["O", "9b", 0.2052, 0.7486, 0.6825], ["O", "9b", 0.2076, 0.7506, 0.9804], ["O", "9b", 0.2169, 0.1127, 0.6644]], "relaxed_in": "r²SCAN", "starting_structure": "a calculated one from the Materials Project"}, "ground_state": {"method": "r²SCAN", "program": "dft", "energy_above_hull_meV_per_atom": 0, "magnetic_order": "none"}, "run_times": {"this_property": ["r²SCAN relaxation in a fixed cell for the elastic constants, 5 runs (42 atoms, 32 k-points): from 23 s (2 steps) to 68 s (5 steps) on 16 vCPUs (AMD EPYC), summing to 4.0 min."]}}